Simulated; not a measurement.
{"formula": "Hf3ZrO8", "space_group": "I-42m", "property": "point defect", "of": {"defect": "O vacancy", "site": ["O", "8i", 0.2498, 0.2498, 0.3478]}, "method": {"name": "r²SCAN supercell at one k-point, searched from several starting structures in PBEsol, relaxed in VASP, given its energies by single points in our DFT code, corrected for its size, and set against HSE06's band edges, with VASP's changes of energy in a larger supercell of 144 atoms", "program": "VASP 6.6.1 for the supercells' structures, with our DFT code for their energies, our DFT code for the band edges and the permittivity, and pydefect 0.10.1 for the correction", "known_error": "Seven anion vacancies' levels were 0.6 eV from measured ones on average; formation energies were 0.5 eV off for Schottky and Frenkel pairs, nearly all in halides, and a like calculation of neutral oxygen vacancies was 0.8 eV off; those tests had no larger supercell. All those tests but the oxygen vacancies' had VASP's energies for the supercells, and not our DFT code's. The cells weren't relaxed again in our DFT code, which would usually change the energies only slightly. A capture's relaxation and emission peak are more sensitive to that."}, "notes": ["An element's sites are numbered in the order in which the structure lists them. HSE06 often makes so wide a gap too narrow, by a few tenths of an eV or, in the widest, by over 2 eV, so levels may lie further from one edge or both than is given, and one just inside the true gap may be missed. The edges' error also passes into the formation energies of charged states, and of those with a shallow or localised carrier.", "The remaining notes are on the crystal's structure and ground state.", "The gap in r²SCAN is typically 20 to 30% too narrow, by our tests."], "caution": "Some of these results are doubtful; see the notes after them.", "values": {"host_band_gap_eV": 6.15, "stable_charges": [2, 0], "further_charges_may_be_stable": true, "transition_levels": [{"charges": "+2/0", "above_valence_band_eV": 4.57, "below_conduction_band_eV": 1.59}], "formation_energy_with_fermi_level_at_valence_band_top_eV": {"+2": -8.11, "+1": -3.46, "0": 1.02}, "formation_energy_with_fermi_level_in_mid_gap_eV": -1.96, "growth_for_these_energies": {"favours_the_defect": "most", "chemical_potentials_from_elements_at_0_K_eV": {"O": -5.42}, "in_equilibrium_with": ["the phases into which the crystal would decompose, in its place", "solid HfO₂ from the Materials Project", "solid ZrO (structure by analogy)"]}, "opposite_growth": {"chemical_potentials_from_elements_at_0_K_eV": {"O": -1.1}, "in_equilibrium_with": ["the phases into which the crystal would decompose, in its place", "O₂ gas at 1000 K and 1 bar"], "adds_to_formation_energy_eV": 4.31}, "capture_of_a_carrier": {"charge_before": 0, "captures": "hole", "zero_phonon_line_eV": 4.48, "relaxation_energy_eV": null, "mean_phonon_energy_meV": null, "huang_rhys_factor": null, "classical_barrier_to_nonradiative_capture_eV": null, "emission_peak_if_radiative_eV": null, "emission_width_at_300_K_eV": null}}, "structure": {"cell": {"a": 5.067, "c": 10.419}, "sites": [["Hf", "2a", 0, 0, 0], ["Hf", "4d", 0, 0.5, 0.25], ["Zr", "2b", 0, 0, 0.5], ["O", "8i", 0.2487, 0.2487, 0.0985], ["O", "8i", 0.2498, 0.2498, 0.3478]], "relaxed_in": "r²SCAN", "starting_structure": "an ordered model of a disordered alloy, made by putting other elements into a structure from the Materials Project or the Crystallography Open Database and relaxing it with the learned potential PET-OMat"}, "ground_state": {"method": "r²SCAN", "program": "our DFT code", "energy_above_hull_meV_per_atom": 43, "magnetic_order": "none"}, "notes_on_the_results": {"notes": ["Charges from +2 to −4 were calculated, in a supercell of 60 atoms whose images lie 9.6 Å apart. There, at one mean-value k-point, away from Γ, VASP relaxed 33 defect structures with PBEsol, and then, with r²SCAN, the best at each charge that the defect held. A relaxation stops, often at its first step in the second functional, once it is predicted to gain under 4 meV more in the first or 8 meV in the second, and that gain is counted. One that runs out of steps may have up to 50 meV left. The size correction (after Kumagai and Oba) uses a static permittivity of 17 to 129 by axis. Each of two sites of O had its own search through the charges. The numbers here are for the site O2, on which the defect costs least in r²SCAN, to within 0.1 eV, in mid-gap.", "Aligned by the mean electrostatic potential, HSE06's valence-band top lies 0.68 eV below r²SCAN's, and its conduction-band bottom 0.45 eV above r²SCAN's, whose gap is 5.02 eV with the supercell's settings. These values leave out spin–orbit coupling, which hardly changes the ground state's gap. Unless it is said below, a deep level stays put while those edges move, so its depth changes by that edge's shift.", "The formation energies and levels are from single points in our DFT code with r²SCAN, at the same k-point, on the structures that VASP relaxed: the perfect cell's and the defect's at charges of +2, +1, 0, −1, −2, −3 and −4. The elements' energies are our DFT code's too, as the chemical potentials are. The structures, the spins, the orbitals that decide which states count, the changes in the larger supercell and the relaxation that follows a capture are VASP's. So are r²SCAN's own gap and band edges above, and the energy by which the perfect crystal traps a carrier, which therefore compares only roughly with the energies here. Any other structure's energy is VASP's, plus the two codes' difference at the nearest of those charges.", "With r²SCAN, VASP also relaxed the states that are stable or nearly so in a larger supercell, of 144 atoms whose images lie 11.9 Å apart, and corrected them likewise. That changed their energies by −0.03 eV at +2, −0.05 eV at +1, −0.05 eV at 0, −0.10 eV at −1, −0.39 eV at −2, −0.21 eV at −3 and −0.47 eV at −4. The results include those changes, while the structures, the relaxation that follows a capture and any other state's energy are the first cell's. Counting from the valence-band top, the first cell alone gave (+2/0) at 4.57 eV; (0/−4) at 5.16 eV. Not all of that is settled. A still larger cell might move (0/−4) by up to as much again, either way.", "The level (+2/0) takes more than one electron at once, but there the charge +1 lies 0.08 eV higher, so near that a negative U isn't shown.", "At a charge of +2, its 3 nearest Hf (at first 2.06 to 2.39 Å away) move about 0.2 Å outwards, and its nearest Zr (at first 2.39 Å away) moves about 0.15 Å outwards. At a charge of 0, its 3 nearest Hf (at first 2.06 to 2.39 Å away) move about 0.05 Å inwards, and its nearest Zr (at first 2.39 Å away) moves by under 0.05 Å on average. At a charge of −4, its 3 nearest Hf (at first 2.06 to 2.39 Å away) move about 0.3 Å inwards, and its nearest Zr (at first 2.39 Å away) moves about 0.2 Å inwards.", "These energies put the crystal 43 meV per atom above its competing phases of other formulas, so it is taken as level with them, which narrows the chemical potentials' range or fixes them.", "At a charge of 0 the defect can capture a hole from the valence-band top, which frees 4.48 eV. The energy that the atoms then give to phonons is too sensitive to the small forces that were left on the initial structure, so it isn't given, and nor is what follows from it. Any error in HSE06's gap passes into these energies. This capture is at the level (+1/0), 4.48 eV above the valence-band top and 1.67 eV below the conduction-band bottom. That isn't among the levels above, since the state at a charge of +1 misses being stable by 0.08 eV where it comes nearest. In that state, with one unpaired electron and 55% of the atoms' spin on two Hf, its 3 nearest Hf (at first 2.06 to 2.39 Å away) move about 0.1 Å outwards, and its nearest Zr (at first 2.39 Å away) moves about 0.05 Å outwards. The hole is taken from its band's edge, though by this method it first traps itself in this crystal, by 0.64 eV, which would lower the zero-phonon line by as much.", "At a charge of −4 the defect has more electrons than its kind usually holds. The extra electrons may be trapped on the host's atoms beside it, and no run shows whether they would be lower if trapped far away.", "The levels on the other site are only for information, and are from r²SCAN's energies in the first supercell, counted from HSE06's valence-band top. On O1 it costs 0.10 eV more in mid-gap, and has (+2/0) at 4.45 eV; (0/−1) at 5.08 eV; (−1/−2) at 5.09 eV; (−2/−4) at 5.14 eV.", "A charge more negative than −2 would be unusual for this defect, and isn't counted. Whether a charge more negative than 0 is stable isn't known, since that turns on an energy that this method can't give.", "These numbers aren't settled, and are only for information. With the Fermi level at the valence-band top, the formation energy came out at 6.20 eV at a charge of −1, 11.16 eV at −2, 16.42 eV at −3 and 21.23 eV at −4. Counted from the valence-band top, the runs put the level (0/−4) at 5.05 eV.", "O₂ is taken as no richer than at 1000 K and 1 bar, and all else is at 0 K. With the Fermi level less than 4.05 eV above the valence-band top its energy is below zero, so it would form until it had pushed the Fermi level back."]}, "run_times": {"this_property": ["Our DFT code, HSE06 single point with band energies (12 atoms, 75 k-points, bands at 6 k-points): 74 s on 16 vCPUs (AMD EPYC).", "Our DFT code, r²SCAN single point with band energies (12 atoms, 147 k-points, bands at 4 k-points): 9 s on 4 vCPUs (AMD EPYC).", "Our DFT code, r²SCAN DFPT Γ-point phonons, permittivity and Born charges with their ground state (12 atoms, 75 k-points, further k-points of its own for the field's response): 20 s on 16 vCPUs (AMD EPYC).", "pydefect, finite-size charge corrections, 49 runs: 2 to 3 s each on 4 vCPUs, summing to 2.0 min.", "Our DFT code, r²SCAN single point, 8 runs (1 k-point): from 20 s (59 atoms, charged cell) to 49 s (59 atoms, spin-polarised, charged cell) on 4 vCPUs (Intel Xeon), summing to 3.8 min.", "Its runs, timed or not, include those on the perfect crystal, and any on an element, but not those behind its hull of competing phases."]}}